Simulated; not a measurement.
{"formula": "K2NaInBr4", "space_group": "P2/m", "property": "band gap", "method": {"name": "HSE06, without phonons or spin–orbit coupling, but for the values that name the coupling", "program": "dft", "known_error": "In our tests on 31 oxides and halides of Zn, Cd, Ga, In, Ge, Sn or Sb, HSE06's gap was nearly always narrower than the measured one, by 0.55 eV on average."}, "notes": ["Coordinates of k are in the reciprocal axes of the conventional cell."], "structure": {"cell": {"a": 7.772, "b": 4.516, "c": 7.966, "beta": 109.18}, "sites": [["K", "1a", 0, 0, 0], ["K", "1f", 0, 0.5, 0.5], ["Na", "1e", 0.5, 0.5, 0], ["In", "1g", 0.5, 0, 0.5], ["Br", "2m", 0.2663, 0, 0.7694], ["Br", "2n", 0.2575, 0.5, 0.2349]], "relaxed_in": "r²SCAN+rVV10", "starting_structure": "a calculated one from the Alexandria database"}, "values": {"band_gap_eV": 3.63, "gap_type": "indirect", "valence_top_at": "zone-boundary point k = (0, 0, 0.5)", "conduction_bottom_at": "zone-boundary point k = (0.5, 0, 0)", "least_direct_gap_eV": 3.76, "least_direct_gap_at": "zone-boundary point k = (0.5, 0, 0)", "band_gap_with_spin_orbit_eV": 3.6}, "ground_state": {"method": "r²SCAN+rVV10", "program": "dft", "energy_above_hull_meV_per_atom": 42, "band_gap_eV": 3.13, "magnetic_order": "none"}, "notes_on_the_results": {"notes": ["The gap with spin–orbit coupling is HSE06's, less the 0.03 eV that the coupling takes from the gap in r²SCAN on this structure."]}, "run_times": {"this_property": ["HSE06 single point with band energies (8 atoms, 24 k-points, bands at 7 k-points): 19 s on 16 vCPUs (Intel Xeon).", "r²SCAN single point, 2 runs (8 atoms): 9 s (32 k-points) and 14 s (144 k-points) on 4 vCPUs (Intel Xeon).", "r²SCAN single point with band energies, 2 runs (8 atoms, 32 k-points): 10 s (bands at 19 k-points) and 14 s (bands at 96 k-points) on 4 vCPUs (Intel Xeon).", "r²SCAN+SOC single point with band energies (8 atoms, 32 k-points, with a search for the band edges over many further k-points): 6 s on 16 vCPUs (AMD EPYC).", "Together these used 9.8 vCPU-minutes.", "Of these, the runs added for a study of the band edges with spin–orbit coupling (methods run: r²SCAN, r²SCAN+SOC) used 4.7 vCPU-minutes.", "A calculation may also rest on runs that weren't added for it."]}}